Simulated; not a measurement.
{"film": "amorphous InGaZnO₄ of low density (4.75 g/cm³)", "defect": "an oxygen vacancy", "method": "Plane-wave PAW DFT in VASP 6.6.1, with the potentials In_d, Ga_d_GW, Zn, O and H, at 450 eV, in a periodic amorphous cell of about 72 metal atoms, made self-consistent at the one k-point (¼, ¼, ¼). Each run begins with a rough one in PBEsol, which in a charged cell gives a BRMIX warning, as it starts from neutral atoms. Every run is a single point at a structure that r²SCAN relaxed in our DFT code, in a cell that a learned potential had quenched. A defect's structure is a minimum from a search about one site. It needn't be the lowest there, nor its charge the stable one. The cell has one defect for about 100 O, and a uniform background cancels any charge. Its O are matched to the perfect film's by the least movement, which also names any vacant site, and a distance from the defect is from the nearest of that site and its H. The O K edge is the absorption of X-rays by one O's 1s electron, in the dipole approximation, as the mean of three polarisations. The cell is made self-consistent, without spin, with a whole 1s electron or half of one taken from that O and from the cell, in the meta-GGA r²SCAN or LAK. With that density held, the empty levels are found at four special k-points. A line's energy is its level, plus the cost in total energy of the whole hole in the same functional, plus one constant for each method, which puts crystalline ZnO's highest peak at 537.6 eV, the median of seven published spectra, which span 1.1 eV. Lines are Gaussians, 1 eV wide at half height, and there are no vibrations or excitations of a second electron. Everything is for 528 to 548 eV. The edge is where the cross-section first reaches 0.25 Mb, the mean energy is weighted by it, and a peak is a maximum that stands out by 3% of the highest. An initial-state shift is the depth of r²SCAN's 1s level with no hole, less the mean in the perfect cell. For that, the levels of the half of the atoms that lie furthest from the defect are aligned with the perfect cell's. The O is the hydroxyl's, or at a vacancy the one within 4 Å whose level the vacancy changes most, up or down. It's compared with the O at the same site of the perfect film. A film's spectrum would be the mean over all its O. In, Ga and Zn count as bonded to O within 2.65, 2.35 and 2.5 Å, and to H within 2.45, 2.2 and 2.25, and H to O within 1.3.", "film's_making": "The film is modelled by 8 cubic, periodic and stoichiometric cells of 168 atoms, with no surface and no hydrogen of their own. A learned potential cooled each from a melt, at 10 K/ps from 1,900 to 700 K, in a swollen box that it then released, which left it less dense, with wider voids. r²SCAN relaxed the cells to zero pressure, though a cube keeps a shear stress of about 1 GPa, and aged them: it put a vacancy (neutral, and +2) or a proton at each O, or a hydride beside each metal atom, relaxed, undid that and relaxed again, and kept any form that was over 0.04 eV lower with no O–O or metal–metal bond. A wider search can still find lower ones. A sputtered or ALD film isn't made so, and its structure may differ.", "known_errors": "At three sites in r²SCAN with a whole hole, a 3×3×3 mesh in place of the four k-points changed the cross-section by 1% on average, and moved the edge and peaks by at most 0.1 eV, though a faint peak can come or go. No larger cell was tried, and no second code has repeated a spectrum.", "lab_check": "Six measured peaks of crystalline β-Ga₂O₃, In₂O₃ and Mg(OH)₂ were compared with our nearest ones. On the scale that we had fixed beforehand, from the highest peaks of ZnO and MgO, r²SCAN's with a whole hole were 1.0 eV off on average, or 30% of the peaks' spacing, which misses our bar of 15%. That matched different peaks of MgO, so after seeing the spectra we set the scale here on ZnO alone. On it the miss is 0.5 eV (15%) with a whole hole in either functional, which is no fresh test. Half a hole does as well on the oxides, but gives no separate first peak in the hydroxide. The heights weren't checked, and we found no measured spectrum of a film like these or of a defect.", "series": "O K edges: oxygen vacancies in amorphous InGaZnO₄ of low density (4.75 g/cm³)", "cell": {"name": "cell 7, site 130, from a later search", "atoms_with_no_defect": "In24 Ga24 Zn24 O96", "side_Å": 13.74, "film's_density_g/cm³": 4.75}, "charge": "0", "metals_about_the_vacant_site_in_the_perfect_film": "In2Ga", "atoms_within_4_Å_of_the_defect_or_described_below,_by_their_numbers_in_this_cell,_xyz_in_Å": "the vacant site: 0.00 0.00 0.00; In 20: -0.04 -0.73 -1.26; Ga 39: -0.87 -0.80 1.23; O 112: 0.43 1.18 -2.09; Zn 61: 1.76 -0.05 1.76; O 129: 2.37 1.21 0.37; In 18: 1.03 2.47 -0.56; O 87: -2.28 0.48 1.46; O 119: 0.13 -0.75 2.79; Ga 45: -1.40 2.08 1.63; O 140: 0.20 1.95 2.48; O 158: -0.96 3.12 0.19; O 85: -1.60 -2.45 1.50; O 107: -1.64 -1.58 -2.39; O 139: 1.03 -2.35 -2.07; O 120: 2.72 -1.72 1.59", "about_this_form": ["The film doesn't go back once this defect is undone, so its changes include a lasting rearrangement."], "O": "atom 112", "is": "the most changed O within 4 Å", "neighbours_(and_how_many_O_each_metal_has)": "In at 2.08 Å (4 O), In at 2.09 Å (5 O), In at 2.13 Å (3 O)", "from_the_defect_Å": 2.43, "in_the_perfect_film": "In at 2.08 Å (5 O), In at 2.08 Å (5 O), In at 2.12 Å (5 O)", "moved_from_there_Å": 0.48, "initial-state_shift_in_r²SCAN_eV": 0.21, "of_which_the_change_from_the_perfect_film_eV": 0.42, "absorption_in_the_perfect_film": {"cross-section_in_Mb_at_every_0.5_eV_from_528_eV": {"r²SCAN, whole hole": "0.00 0.00 0.00 0.00 0.00 0.02 0.11 0.31 0.62 1.07 1.35 1.21 0.93 0.59 0.43 0.43 0.42 0.41 0.39 0.38 0.42 0.51 0.59 0.67 0.71 0.62 0.51 0.43 0.36 0.32 0.34 0.40 0.45 0.49 0.44 0.39 0.39 0.40 0.40 0.43 0.46", "r²SCAN, half a hole": "0.00 0.00 0.00 0.00 0.02 0.07 0.15 0.25 0.47 0.92 1.42 1.51 1.15 0.78 0.66 0.61 0.56 0.51 0.47 0.45 0.49 0.56 0.67 0.80 0.83 0.76 0.63 0.51 0.42 0.39 0.42 0.48 0.55 0.55 0.47 0.44 0.43 0.43 0.46 0.48 0.51", "LAK, whole hole": "0.00 0.00 0.00 0.00 0.01 0.04 0.16 0.38 0.72 1.15 1.35 1.17 0.81 0.52 0.43 0.40 0.38 0.37 0.35 0.36 0.42 0.49 0.57 0.64 0.66 0.56 0.47 0.41 0.37 0.34 0.36 0.41 0.46 0.47 0.41 0.38 0.38 0.38 0.40 0.43 0.45"}, "peaks_in_eV_(and_Mb)": {"r²SCAN, whole hole": "533.0 (1.35), 539.9 (0.71), 544.5 (0.49)", "r²SCAN, half a hole": "533.3 (1.54), 539.8 (0.83), 544.2 (0.56)", "LAK, whole hole": "533.0 (1.35), 539.8 (0.67), 544.3 (0.47)"}, "edge_eV": {"r²SCAN, whole hole": 531.38, "r²SCAN, half a hole": 531.5, "LAK, whole hole": 531.23}, "mean_energy_eV": {"r²SCAN, whole hole": 538.46, "r²SCAN, half a hole": 538.53, "LAK, whole hole": 538.37}}, "absorption_with_the_defect": {"cross-section_in_Mb_at_every_0.5_eV_from_528_eV": {"r²SCAN, whole hole": "0.00 0.00 0.00 0.00 0.01 0.05 0.15 0.29 0.69 1.29 1.35 1.01 0.83 0.64 0.48 0.44 0.42 0.44 0.50 0.51 0.47 0.54 0.59 0.56 0.55 0.54 0.46 0.42 0.41 0.37 0.33 0.33 0.36 0.41 0.44 0.43 0.42 0.38 0.34 0.33 0.36", "r²SCAN, half a hole": "0.00 0.00 0.00 0.00 0.03 0.09 0.17 0.29 0.59 1.14 1.44 1.37 1.17 0.82 0.62 0.55 0.52 0.58 0.60 0.55 0.60 0.68 0.70 0.69 0.69 0.62 0.56 0.55 0.49 0.41 0.38 0.40 0.44 0.48 0.49 0.48 0.45 0.39 0.38 0.40 0.39", "LAK, whole hole": "0.00 0.00 0.00 0.00 0.02 0.09 0.18 0.34 0.82 1.41 1.33 0.90 0.67 0.56 0.49 0.43 0.41 0.45 0.50 0.47 0.45 0.51 0.55 0.53 0.53 0.51 0.42 0.39 0.40 0.36 0.33 0.35 0.38 0.41 0.42 0.42 0.40 0.35 0.32 0.33 0.35"}, "peaks_in_eV_(and_Mb)": {"r²SCAN, whole hole": "532.8 (1.42), 539.0 (0.59), 545.0 (0.44)", "r²SCAN, half a hole": "533.0 (1.44), 536.8 (0.60), 538.8 (0.70), 544.9 (0.49)", "LAK, whole hole": "532.7 (1.47), 537.0 (0.50), 538.9 (0.55), 545.1 (0.42)"}, "edge_eV": {"r²SCAN, whole hole": 531.4, "r²SCAN, half a hole": 531.37, "LAK, whole hole": 531.31}, "mean_energy_eV": {"r²SCAN, whole hole": 538.19, "r²SCAN, half a hole": 538.24, "LAK, whole hole": 538.08}}, "change_from_the_perfect_film_eV": {"edge": {"r²SCAN, whole hole": 0.03, "r²SCAN, half a hole": -0.13, "LAK, whole hole": 0.08}, "mean energy": {"r²SCAN, whole hole": -0.27, "r²SCAN, half a hole": -0.29, "LAK, whole hole": -0.29}}, "run_times": ["r²SCAN ground state, with core levels and field gradients, in VASP, 2 runs (167 to 168 atoms): 874 to 931 s each on 16 vCPUs (AMD EPYC, Intel Xeon).", "r²SCAN single point with a core hole, and its absorption at that density, in VASP, 2 runs (167 to 168 atoms): 2,948 to 3,027 s each on 16 vCPUs (AMD EPYC, Intel Xeon).", "r²SCAN single point with half a core hole, and its absorption at that density, in VASP, 2 runs (167 to 168 atoms): 2,809 to 2,866 s each on 16 vCPUs (AMD EPYC).", "LAK single point with a core hole, and its absorption at that density, in VASP, 2 runs (167 to 168 atoms): 2,887 to 3,676 s each on 16 vCPUs (AMD EPYC).", "LAK ground state, with core levels and field gradients, in VASP, 2 runs (167 to 168 atoms): 720 to 1,372 s each on 16 vCPUs (AMD EPYC)."]}